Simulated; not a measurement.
{"formula": "Hf2FeCoIr2In2", "space_group": "P-4m2", "property": "orbital make-up of the electronic states", "method": {"name": "r²SCAN, with Löwdin's projections of the states", "program": "our DFT code", "known_error": "In our tests on 61 crystals, our DFT code and VASP agreed within 0.05 eV on a centre and 1 point on a share nine times in ten, but another choice of orbitals often changes a share by 10 to 60% of itself, and typically moves a centre by 0.1 eV, or by 0.3 for an early metal's d and 0.7 for a metal's p."}, "notes": ["Our DFT code projects the states on free atoms' orbitals, made orthogonal by Löwdin's method, and our own script averages over energy, so counts and shares are approximate.", "A shell's centre is the mean energy of the middle 80% of its filled states, over all its element's atoms, and its marks are the means around their 10% and 90% points. Its count includes its share of the bonds, so a formally empty shell has one too.", "Energies are from the Fermi level, and states are counted down to −12 eV, or −17 for Hf 5d, In 5s and In 5p. A shell may have gaps between its marks, so its centre is a mean and needn't be a level. Weight in a distant band can pull a mark far out, and the centre too.", "Densities of states are of both spins, and are converged to about 5%, except beside narrow peaks and in dips. Those at the Fermi level are averaged over about 0.1 eV, so beside a steep edge they take in its tail.", "The rest of the states lies in shells that aren't named, such as most elements' outer s, or in no orbital, as between the atoms. Most metals' empty p shells aren't projected on, so their neighbours' counts and shares take in part of that weight.", "These states are calculated without spin–orbit coupling, which would split Hf 5d, In 5p and Ir 5d.", "The remaining notes are on the crystal's structure and ground state.", "r²SCAN puts the magnetic metals Cr, Fe and Co too low in energy beside many of their compounds, so one that has been made can seem unstable, most of all where that element is among its competing phases.", "r²SCAN can give a metal moments that are too large, or that the real one lacks, and can choose the wrong order."], "caution": "The crystal's structure or ground state is in some doubt; see the notes after the results.", "structure": {"cell": {"a": 4.545, "c": 6.371}, "sites": [["Hf", "2g", 0, 0.5, 0.2514], ["Fe", "1a", 0, 0, 0], ["Co", "1c", 0.5, 0.5, 0.5], ["Ir", "1b", 0.5, 0.5, 0], ["Ir", "1d", 0, 0, 0.5], ["In", "2g", 0, 0.5, 0.749]], "relaxed_in": "r²SCAN", "starting_structure": "a calculated one from the Open Quantum Materials Database"}, "values": {"filled_shells": {"Hf 5d": {"electrons_per_atom": 3.1, "centre_eV": -2.81, "lower_mark_eV": -5.9, "upper_mark_eV": -0.7}, "Fe 3d": {"electrons_per_atom": 6.8, "centre_eV": -2.27, "lower_mark_eV": -3.9, "upper_mark_eV": -0.5}, "Co 3d": {"electrons_per_atom": 7.8, "centre_eV": -2.1, "lower_mark_eV": -3.7, "upper_mark_eV": -0.9}, "Ir 5d": {"electrons_per_atom": 8.0, "centre_eV": -2.96, "lower_mark_eV": -4.6, "upper_mark_eV": -1.4}, "In 5s": {"electrons_per_atom": 1.1, "centre_eV": -6.96, "lower_mark_eV": -8.7, "upper_mark_eV": -2.7}, "In 5p": {"electrons_per_atom": 2.5, "centre_eV": -3.54, "lower_mark_eV": -6.2, "upper_mark_eV": -0.8}}, "states_at_the_fermi_level_per_eV_per_atom": 0.3, "mean_states_per_eV_per_atom_in_ranges_from_the_fermi_level": {"−1.5 to 0 eV": 0.86, "−0.3 to 0 eV": 0.39, "0 to 0.3 eV": 0.31, "0 to 1.5 eV": 0.37}, "shares_at_the_fermi_level_percent": {"Fe 3d": 26, "Hf 5d": 22, "Ir 5d": 20, "In 5p": 14, "Co 3d": 7, "In 5s": 2, "the rest": 10}, "states_at_the_fermi_level_per_eV_per_atom_of_its_element": {"Hf 5d": 0.27, "Fe 3d": 0.63, "Co 3d": 0.16, "Ir 5d": 0.24, "In 5s": 0.019, "In 5p": 0.17}}, "ground_state": {"method": "r²SCAN", "program": "our DFT code", "energy_above_hull_meV_per_atom": 101, "magnetic_order": "ferrimagnetic"}, "notes_on_the_results": {"notes": ["Within 1.5 eV of the Fermi level the density of states, per eV and atom and averaged over about 0.1 eV, is highest (1.33) at −1.35 eV. It stays above half of that from −1.68 to −0.53 eV, which reaches beyond those 1.5 eV. Within 1.5 eV of the Fermi level it is lowest (0.18) at +1.10 eV.", "The remaining notes are on the crystal's structure and ground state.", "In its magnetic order, a distortion strains the crystal by up to 0.3% and shifts atoms by up to 0.01 Å, which is averaged out in the structure that is given.", "The search for the ground state has two passes, and its times and messages cover both. That descent is used where it ends clearly lower. The competing phases had no such descent, so a magnetic one may have a lower state too, which would raise the crystal against it.", "The filling of the orbitals can lower the symmetry, and so split sites and k-points that would be equivalent. The space group, polarity and names of k-points here are those of the structure with any slight distortion averaged out. To within 0.01 Å, the relaxed atoms themselves have the space group Pmm2."]}, "run_times": {"this_property": ["Our DFT code, r²SCAN single point with density of states (8 atoms, 384 k-points, 2,475-point k-mesh for the density of states, spin-polarised): 12 min on 4 vCPUs (Intel Xeon)."]}}